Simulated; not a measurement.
{"material": "amorphous SiO₂/largely crystalline HfO₂ with an oxide layer of 50% Ca and 50% Zr", "family": "dipole layers between amorphous silica and largely crystalline hafnia", "design": {"dopant": "Zr", "codopant": "Ca", "share": 50}, "added_cations_1e14_per_cm2": {"Ca": 3.63, "Zr": 3.63}, "method": "Learned potentials made this structure. NEP89 quenched the two films, and PET-MAD relaxed them, and then, with every mass set to 25 u, melted the middle of the stack at 5000 K, held it at 3200 K for 4.5 ps, cooled it to 1400 K in 9 ps and then to 100 K, and relaxed it. r²SCAN at 500 eV (PAW, Γ point, dipole correction) then relaxed it for up to 12 steps, towards 0.12 eV/Å. Atoms tagged 0 stayed where the potentials put them, and those tagged 2 moved as one body. The undoped stacks' and crystalline oxides' values were calculated beforehand in the DFT code, with the same PAW files. A threshold shift is the vacuum step of a blank, which is the same stack with a layer of HfO₂, less this stack's.", "check_against_measurements": "This method missed its check: for six elements, differences between mean shifts were 0.32 V off, where 0.25 was allowed and predicting no change gives 0.44. That supports a large change's direction, and not its size. The other quantities are unchecked. No measured shift was compared for Ca. No measured shift was compared for Zr.", "limits": "There is no silicon channel, gate metal or fixed charge, and the layer was put at the interface by hand. The potentials have no explicit long-range electrostatics. PET-MAD's energies favour large dipoles more than r²SCAN's do, so it probably exaggerates differences between layers. The slab's free faces can set its gap. The melt's height is fixed by an assumed volume for each oxide, which the added thickness mostly repeats.", "note": "This is one small glass. Its step scatters from glass to glass by 0.6 to 1.2 V, depending on the layer, so only the mean of many is a prediction. A state's shares are as the DFT code divides it among the atoms, and another division would give other shares.", "zero_of_the_shifts": "The blank only adds HfO₂ to HfO₂, which should shift nothing, yet its vacuum step lies 0.26 ± 0.05 V from that of the stack with no layer, for an unknown cause. So the zero of these shifts is unsure by about that much, and those from the blank were mostly more negative than the measured ones.", "threshold_shift_of_all_cells_V": {"mean": -0.482, "standard_error": 0.075, "cells": 127, "mean_from_the_stack_with_no_layer": -0.213}, "r2SCAN": {"vacuum_step_hafnia_less_silica_eV": -0.664, "slab_gap_eV": 4.382, "highest_filled_state_shares": {"Si": 0.0, "O": 0.95, "Hf": 0.05, "Zr": 0.0, "Ca": 0.0}, "lowest_empty_state_shares": {"Si": 0.04, "O": 0.35, "Hf": 0.0, "Zr": 0.61, "Ca": 0.0}, "threshold_shift_V": 0.043, "largest_force_left_eV_per_angstrom": 0.099, "dopants": {"Ca": {"effective_coordination_number": 5.76, "oxygen_bond_angstrom": 2.416, "share_of_its_oxygens_on_Si": 0.16, "share_of_its_oxygens_on_Hf": 0.89}, "Zr": {"effective_coordination_number": 4.69, "oxygen_bond_angstrom": 2.045, "share_of_its_oxygens_on_Si": 0.69, "share_of_its_oxygens_on_Hf": 0.31}}, "Si_O_Si_bridges": 40, "oxygens_on_one_Si": 16, "O_O_bonds": 0}, "structure_from_the_learned_potentials": {"cell_angstrom": [10.5, 10.5, 29.0], "elements": "Si O O Si Si O O O O Si O O O Si O Si O Si O O O O Si O Si Si Si Si O O Si O O O Si Si Si Si O O O O Si O O O Si O O O O O O O O Si O O O O O O O O O Si O Si O Si O Si O O O Hf O O Hf O Hf Hf Hf O O Hf Hf O Hf O O O Hf O Hf O O O O O Hf Hf O O Hf O Hf O O O O O O Hf Hf O O Hf O O O O O Hf O Hf O O O Hf O Hf O O O Hf Hf O O Hf O O O O O O Zr Ca Ca O Zr O Ca O Ca O O O Zr O O O Zr O", "tags": "01111010111010101101110001110011001101001000010100111111110111100010000121221121212121122221121111212221221111211112212212112222221221121211212111111111111111111111", "positions_angstrom": [[6.169, 8.598, 8.473], [2.384, 0.165, 13.581], [9.956, 3.142, 9.79], [10.499, 8.174, 11.765], [9.516, 5.578, 13.066], [3.147, 6.063, 6.714], [3.669, 7.297, 10.538], [7.966, 6.501, 5.97], [5.689, 8.502, 10.021], [7.218, 6.835, 11.999], [10.117, 5.0, 14.419], [3.481, 0.656, 8.134], [4.013, 3.187, 11.721], [1.668, 5.991, 7.404], [6.666, 3.096, 11.694], [1.436, 3.488, 6.105], [9.733, 0.215, 14.743], [6.675, 1.064, 14.042], [7.749, 8.847, 8.664], [6.018, 4.597, 16.256], [5.482, 1.021, 10.117], [1.402, 7.506, 11.405], [9.06, 3.06, 6.451], [9.16, 4.525, 7.095], [2.323, 1.757, 8.321], [10.358, 3.242, 11.358], [5.337, 3.122, 12.636], [2.278, 6.582, 10.428], [2.502, 4.258, 5.092], [5.231, 5.897, 5.314], [8.593, 7.678, 9.447], [10.105, 4.769, 11.792], [0.892, 1.212, 8.843], [1.892, 6.64, 8.884], [4.837, 8.035, 11.302], [3.785, 7.497, 15.653], [6.396, 6.218, 6.458], [3.623, 9.575, 13.686], [6.425, 4.864, 7.395], [9.197, 1.808, 7.484], [7.894, 5.671, 12.928], [5.918, 7.503, 7.314], [6.14, 3.351, 6.818], [2.119, 2.193, 6.769], [5.834, 2.175, 7.888], [2.883, 2.883, 9.356], [3.899, 4.96, 5.741], [4.421, 9.292, 12.276], [10.445, 3.09, 5.51], [4.702, 3.563, 6.069], [3.832, 3.17, 15.484], [3.914, 5.878, 15.46], [2.366, 5.041, 10.863], [7.506, 0.435, 12.77], [5.606, 6.827, 12.082], [2.72, 3.475, 10.859], [5.272, 1.607, 13.334], [8.778, 0.885, 9.834], [7.493, 2.953, 5.936], [5.274, 4.341, 13.692], [7.738, 6.709, 10.451], [9.738, 8.335, 10.36], [9.64, 2.142, 12.296], [9.209, 6.753, 8.302], [0.376, 6.528, 6.483], [5.028, 0.92, 8.552], [10.379, 9.579, 12.544], [9.854, 1.72, 8.966], [5.696, 10.062, 8.052], [9.309, 6.097, 6.853], [1.32, 4.409, 7.465], [4.73, 4.483, 15.225], [7.363, 10.085, 22.09], [6.821, 1.356, 17.397], [2.109, 2.349, 23.856], [5.613, 3.721, 22.381], [7.191, 9.141, 17.878], [0.377, 8.8, 17.988], [3.865, 6.304, 23.484], [3.411, 5.968, 19.04], [2.113, 3.719, 22.383], [5.566, 10.062, 16.95], [9.112, 8.971, 22.383], [5.518, 0.918, 19.64], [5.616, 5.159, 23.907], [7.157, 2.008, 19.688], [0.222, 7.771, 19.696], [7.362, 7.559, 21.899], [0.365, 6.306, 23.484], [0.36, 7.558, 21.899], [9.113, 7.6, 23.857], [5.642, 8.865, 20.397], [2.274, 9.791, 17.979], [5.615, 10.409, 23.906], [2.095, 4.602, 18.515], [1.481, 0.408, 16.546], [0.538, 5.859, 19.218], [9.276, 3.572, 20.33], [2.11, 7.599, 23.859], [4.185, 9.075, 18.288], [2.112, 8.97, 22.385], [7.365, 6.306, 23.483], [3.858, 7.558, 21.9], [9.334, 2.254, 16.406], [0.363, 1.056, 23.481], [0.363, 10.084, 22.093], [0.288, 2.066, 19.813], [5.937, 6.813, 18.938], [2.131, 8.547, 20.033], [0.326, 3.355, 18.215], [0.359, 2.307, 21.897], [3.633, 3.312, 18.256], [1.984, 0.866, 19.406], [9.252, 4.812, 18.736], [7.327, 8.132, 19.611], [9.113, 10.409, 23.907], [3.856, 2.307, 21.897], [7.528, 3.029, 16.512], [0.365, 4.835, 22.094], [2.114, 10.408, 23.907], [2.023, 3.42, 20.278], [5.61, 2.351, 23.852], [8.914, 4.817, 16.731], [4.131, 7.688, 19.707], [2.116, 5.158, 23.908], [3.863, 1.057, 23.482], [9.11, 2.351, 23.853], [3.863, 4.834, 22.093], [5.611, 7.6, 23.855], [9.113, 3.721, 22.381], [3.277, 8.067, 14.179], [7.364, 1.057, 23.48], [3.862, 10.083, 22.093], [9.069, 1.133, 19.334], [1.405, 5.06, 16.65], [5.612, 8.971, 22.382], [3.851, 2.006, 19.726], [7.358, 2.31, 21.896], [5.526, 3.363, 20.296], [0.121, 3.712, 15.903], [9.114, 5.159, 23.907], [9.143, 8.859, 20.304], [7.364, 4.836, 22.091], [5.26, 8.065, 16.08], [8.86, 8.047, 15.538], [7.227, 2.428, 14.648], [0.412, 0.974, 13.428], [0.47, 7.144, 16.139], [9.205, 0.052, 17.138], [6.888, 10.295, 15.082], [7.228, 1.328, 10.992], [3.903, 0.773, 17.305], [5.353, 4.741, 18.558], [1.182, 2.392, 14.722], [7.198, 6.892, 16.619], [9.972, 7.155, 12.948], [1.427, 2.763, 11.568], [4.32, 10.31, 15.002], [8.554, 9.22, 14.023], [2.549, 7.973, 16.608], [8.667, 6.73, 18.846], [7.446, 3.69, 18.533], [2.956, 1.352, 15.548], [7.604, 8.292, 12.55]]}, "structure_after_r2SCAN": {"cell_angstrom": [10.5, 10.5, 29.0], "elements": "Si O O Si Si O O O O Si O O O Si O Si O Si O O O O Si O Si Si Si Si O O Si O O O Si Si Si Si O O O O Si O O O Si O O O O O O O O Si O O O O O O O O O Si O Si O Si O Si O O O Hf O O Hf O Hf Hf Hf O O Hf Hf O Hf O O O Hf O Hf O O O O O Hf Hf O O Hf O Hf O O O O O O Hf Hf O O Hf O O O O O Hf O Hf O O O Hf O Hf O O O Hf Hf O O Hf O O O O O O Zr Ca Ca O Zr O Ca O Ca O O O Zr O O O Zr O", "tags": "01111010111010101101110001110011001101001000010100111111110111100010000121221121212121122221121111212221221111211112212212112222221221121211212111111111111111111111", "positions_angstrom": [[6.169, 8.598, 8.473], [2.348, 0.106, 13.58], [9.939, 3.135, 9.787], [10.492, 8.128, 11.78], [9.502, 5.521, 13.063], [3.147, 6.063, 6.714], [3.695, 7.23, 10.534], [7.966, 6.501, 5.97], [5.68, 8.494, 10.015], [7.226, 6.81, 11.97], [10.066, 4.908, 14.418], [3.481, 0.656, 8.134], [4.016, 3.185, 11.673], [1.668, 5.991, 7.404], [6.672, 3.063, 11.689], [1.436, 3.488, 6.105], [9.672, 0.163, 14.738], [6.612, 0.983, 14.009], [7.749, 8.847, 8.664], [5.973, 4.516, 16.241], [5.478, 1.02, 10.114], [1.42, 7.528, 11.393], [9.06, 3.06, 6.451], [9.16, 4.525, 7.095], [2.323, 1.757, 8.321], [10.353, 3.202, 11.356], [5.324, 3.074, 12.604], [2.275, 6.573, 10.43], [2.502, 4.258, 5.092], [5.231, 5.897, 5.314], [8.579, 7.664, 9.447], [10.096, 4.724, 11.791], [0.892, 1.212, 8.843], [1.892, 6.64, 8.884], [4.832, 8.015, 11.295], [3.756, 7.417, 15.607], [6.396, 6.218, 6.458], [3.6, 9.531, 13.665], [6.425, 4.864, 7.395], [9.197, 1.808, 7.484], [7.885, 5.644, 12.907], [5.918, 7.503, 7.314], [6.14, 3.351, 6.818], [2.119, 2.193, 6.769], [5.834, 2.175, 7.888], [2.879, 2.901, 9.332], [3.899, 4.96, 5.741], [4.392, 9.278, 12.248], [10.445, 3.09, 5.51], [4.702, 3.563, 6.069], [3.808, 3.088, 15.463], [3.869, 5.799, 15.413], [2.323, 5.031, 10.864], [7.486, 0.387, 12.75], [5.618, 6.833, 12.094], [2.706, 3.473, 10.842], [5.234, 1.544, 13.266], [8.796, 0.855, 9.823], [7.493, 2.953, 5.936], [5.25, 4.28, 13.671], [7.711, 6.667, 10.414], [9.72, 8.291, 10.381], [9.632, 2.094, 12.285], [9.209, 6.753, 8.302], [0.376, 6.528, 6.483], [5.028, 0.92, 8.552], [10.361, 9.523, 12.568], [9.854, 1.72, 8.966], [5.696, 10.062, 8.052], [9.309, 6.097, 6.853], [1.32, 4.409, 7.465], [4.696, 4.408, 15.199], [7.302, 9.902, 22.073], [6.775, 1.239, 17.381], [2.048, 2.166, 23.838], [5.552, 3.538, 22.363], [7.133, 9.017, 17.873], [0.334, 8.647, 17.965], [3.804, 6.121, 23.466], [3.345, 5.843, 19.01], [2.052, 3.536, 22.365], [5.513, 9.958, 16.957], [9.051, 8.788, 22.366], [5.459, 0.773, 19.606], [5.554, 4.976, 23.889], [7.094, 1.868, 19.666], [0.17, 7.622, 19.684], [7.3, 7.376, 21.881], [0.304, 6.123, 23.466], [0.299, 7.375, 21.881], [9.051, 7.417, 23.839], [5.583, 8.717, 20.379], [2.208, 9.66, 17.947], [5.553, 10.226, 23.888], [2.034, 4.475, 18.515], [1.431, 0.298, 16.517], [0.47, 5.706, 19.238], [9.208, 3.41, 20.311], [2.049, 7.416, 23.841], [4.117, 8.962, 18.276], [2.051, 8.787, 22.367], [7.303, 6.122, 23.465], [3.796, 7.375, 21.882], [9.268, 2.159, 16.38], [0.302, 0.873, 23.463], [0.302, 9.9, 22.075], [0.23, 1.926, 19.794], [5.867, 6.69, 18.905], [2.068, 8.399, 20.023], [0.265, 3.222, 18.188], [0.298, 2.124, 21.879], [3.562, 3.179, 18.236], [1.912, 0.725, 19.382], [9.188, 4.67, 18.732], [7.267, 7.991, 19.601], [9.052, 10.226, 23.889], [3.795, 2.124, 21.88], [7.466, 2.926, 16.502], [0.303, 4.652, 22.076], [2.052, 10.225, 23.89], [1.96, 3.268, 20.257], [5.549, 2.168, 23.834], [8.852, 4.709, 16.728], [4.068, 7.559, 19.684], [2.054, 4.974, 23.89], [3.802, 0.874, 23.464], [9.049, 2.168, 23.835], [3.802, 4.651, 22.076], [5.549, 7.417, 23.837], [9.052, 3.538, 22.363], [3.283, 8.011, 14.134], [7.302, 0.874, 23.462], [3.801, 9.9, 22.076], [9.019, 0.994, 19.3], [1.348, 4.962, 16.659], [5.551, 8.788, 22.365], [3.787, 1.856, 19.695], [7.297, 2.127, 21.878], [5.458, 3.203, 20.266], [0.061, 3.62, 15.907], [9.053, 4.976, 23.889], [9.088, 8.701, 20.286], [7.303, 4.653, 22.073], [5.225, 7.981, 16.055], [8.82, 7.975, 15.534], [7.145, 2.34, 14.643], [0.377, 0.906, 13.441], [0.431, 7.042, 16.126], [9.143, -0.058, 17.134], [6.836, 10.207, 15.042], [7.242, 1.302, 10.985], [3.851, 0.672, 17.306], [5.283, 4.614, 18.545], [1.147, 2.311, 14.734], [7.17, 6.778, 16.634], [10.003, 7.081, 12.954], [1.425, 2.734, 11.542], [4.298, 10.262, 14.978], [8.52, 9.161, 14.032], [2.511, 7.893, 16.548], [8.595, 6.579, 18.834], [7.38, 3.562, 18.525], [2.918, 1.276, 15.553], [7.652, 8.268, 12.481]]}, "run_times": ["melt and quench of 2 cells with the learned potential PET-MAD, 64 runs (164 atoms): 1,963 to 5,732 s each on 4 vCPUs (AMD EPYC, Intel Xeon).", "r²SCAN relaxation, 127 runs (164 atoms): 104 to 916 s each on 16 vCPUs (AMD EPYC, Intel Xeon).", "HSE06 single point, 4 runs (164 atoms): 477 to 692 s each on 16 vCPUs (AMD EPYC, Intel Xeon)."]}